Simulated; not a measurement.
{"series": "Ions by the loss of Cl from MCl2(NMe3), in the gas", "what_changes": "the central atom, M", "about": "These values are gathered from the members' own records, and the series may have further members that aren't given here. A pair of members is compared in the methods that have both. The methods disagree on it if two put it in opposite orders, each by more than any stated margin, and it's otherwise too close to tell if one is within that margin. Signs are counted likewise. A percentage is null where the mean size is within the margin. Agreement between methods doesn't show that they're right.", "quantities": [{"quantity": "the threshold at 0 K of dissociative attachment, with the electron on what is lost, in eV", "methods_and_checks": ["A threshold is the least energy that an electron has to bring for the parts at rest, with no barrier or resonance calculated, and a negative one means that the step gives out energy. Single points in PySCF, in a triple-zeta basis with diffuse functions (quadruple zeta for CCSD(T)), on ωB97X-D3(BJ) structures, with a shared spin–orbit shift and, unless the value is vertical, zero-point energy. A member may never have been made. Each ion has the lowest form that any start reached. Other isomers weren't searched for, and may lie lower. Thresholds of attachment aren't checked against measurements."], "members": [{"member": "e⁻ + CoCl2(NMe3) → CoCl(NMe3) + Cl⁻", "note": "In the reference determinant of B2GP-PLYP-D3(BJ), CoCl(NMe3) is a mixture of spins (⟨S²⟩ is 2.17, against 2.00 for a pure triplet), which makes B2GP-PLYP-D3(BJ) less sure.", "ωB97M-V": 0.19, "PBE0-D3(BJ)": 0.32, "r²SCAN-D4": 0.21, "B2GP-PLYP-D3(BJ)": 0.02}, {"member": "e⁻ + NiCl2(NMe3) → NiCl(NMe3) + Cl⁻", "note": "In ωB97M-V, NiCl(NMe3) slid away from the electronic state that it started in.", "ωB97M-V": -0.22, "PBE0-D3(BJ)": -0.04, "r²SCAN-D4": 0.12, "B2GP-PLYP-D3(BJ)": -0.62}, {"member": "e⁻ + ZnCl2(NMe3) → ZnCl(NMe3) + Cl⁻", "ωB97M-V": 1.12, "PBE0-D3(BJ)": 1.09, "r²SCAN-D4": 1.06, "B2GP-PLYP-D3(BJ)": 1.13}, {"member": "e⁻ + BCl2(NMe3) → BCl(NMe3) + Cl⁻", "ωB97M-V": 0.72, "PBE0-D3(BJ)": 1.09, "r²SCAN-D4": 1.11, "B2GP-PLYP-D3(BJ)": 0.91, "CCSD(T)": 0.75}, {"member": "e⁻ + AlCl2(NMe3) → AlCl(NMe3) + Cl⁻", "ωB97M-V": 0.03, "PBE0-D3(BJ)": 0.34, "r²SCAN-D4": 0.51, "B2GP-PLYP-D3(BJ)": 0.28, "CCSD(T)": 0.25}, {"member": "e⁻ + GaCl2(NMe3) → GaCl(NMe3) + Cl⁻", "ωB97M-V": -0.97, "PBE0-D3(BJ)": -0.81, "r²SCAN-D4": -0.7, "B2GP-PLYP-D3(BJ)": -0.84, "CCSD(T)": -0.85}, {"member": "e⁻ + InCl2(NMe3) → InCl(NMe3) + Cl⁻", "ωB97M-V": -1.15, "PBE0-D3(BJ)": -1.09, "r²SCAN-D4": -1.0, "B2GP-PLYP-D3(BJ)": -1.2, "CCSD(T)": -1.16}, {"member": "e⁻ + SiCl2(NMe3) → SiCl(NMe3) + Cl⁻", "ωB97M-V": 0.97, "PBE0-D3(BJ)": 0.85, "r²SCAN-D4": 0.8, "B2GP-PLYP-D3(BJ)": 0.9, "CCSD(T)": 0.9}, {"member": "e⁻ + GeCl2(NMe3) → GeCl(NMe3) + Cl⁻", "ωB97M-V": 0.61, "PBE0-D3(BJ)": 0.62, "r²SCAN-D4": 0.6, "B2GP-PLYP-D3(BJ)": 0.64, "CCSD(T)": 0.63}, {"member": "e⁻ + SnCl2(NMe3) → SnCl(NMe3) + Cl⁻", "ωB97M-V": 0.6, "PBE0-D3(BJ)": 0.61, "r²SCAN-D4": 0.61, "B2GP-PLYP-D3(BJ)": 0.64, "CCSD(T)": 0.64}], "agreement": {"margin": 0.05, "all methods": {"on_each_member's_sign": {"agree": 7, "disagree": 1, "too_close_to_tell": 2}, "on_each_pair's_order": {"agree": 41, "disagree": 2, "too_close_to_tell": 2}}, "PBE0-D3(BJ) against ωB97M-V": {"on_each_member's_sign": {"agree": 8, "disagree": 0, "too_close_to_tell": 2}, "on_each_pair's_order": {"agree": 41, "disagree": 1, "too_close_to_tell": 3}, "mean_difference": 0.108, "mean_absolute_difference_as_percent_of_the_mean_size": 21.0, "mean_absolute_difference_in_changes_between_members_as_percent_of_their_mean_size": 20.0}, "r²SCAN-D4 against ωB97M-V": {"on_each_member's_sign": {"agree": 8, "disagree": 1, "too_close_to_tell": 1}, "on_each_pair's_order": {"agree": 41, "disagree": 2, "too_close_to_tell": 2}, "mean_difference": 0.142, "mean_absolute_difference_as_percent_of_the_mean_size": 28.9, "mean_absolute_difference_in_changes_between_members_as_percent_of_their_mean_size": 28.5}, "B2GP-PLYP-D3(BJ) against ωB97M-V": {"on_each_member's_sign": {"agree": 8, "disagree": 0, "too_close_to_tell": 2}, "on_each_pair's_order": {"agree": 42, "disagree": 1, "too_close_to_tell": 2}, "mean_difference": -0.004, "mean_absolute_difference_as_percent_of_the_mean_size": 20.4, "mean_absolute_difference_in_changes_between_members_as_percent_of_their_mean_size": 23.6}, "CCSD(T) against ωB97M-V": {"on_each_member's_sign": {"agree": 6, "disagree": 0, "too_close_to_tell": 1}, "on_each_pair's_order": {"agree": 20, "disagree": 0, "too_close_to_tell": 1}, "mean_difference": 0.05, "mean_absolute_difference_as_percent_of_the_mean_size": 10.1, "mean_absolute_difference_in_changes_between_members_as_percent_of_their_mean_size": 11.1}}}, {"quantity": "the threshold at 0 K of dissociative ionisation, in eV", "methods_and_checks": ["A threshold is the least energy that an electron has to bring for the parts at rest, with no barrier or resonance calculated, and a negative one means that the step gives out energy. Single points in PySCF, in a triple-zeta basis with diffuse functions (quadruple zeta for CCSD(T)), on ωB97X-D3(BJ) structures, with a shared spin–orbit shift and, unless the value is vertical, zero-point energy. A member may never have been made. Each ion has the lowest form that any start reached. Other isomers weren't searched for, and may lie lower. The check that follows covers only the members that are marked as within it. On 16 measured thresholds of dissociative ionisation (of halomethanes, three hydrides and three carbonyls), ωB97M-V is off by a mean of 0.25 eV (2.1%), which passes the limit of 3% that was set beforehand, as do its trends."], "members": [{"member": "e⁻ + CoCl2(NMe3) → CoCl(NMe3)⁺ + Cl + 2 e⁻", "ωB97M-V": 10.79, "PBE0-D3(BJ)": 10.67, "r²SCAN-D4": 10.83, "B2GP-PLYP-D3(BJ)": 10.65}, {"member": "e⁻ + NiCl2(NMe3) → NiCl(NMe3)⁺ + Cl + 2 e⁻", "note": "In B2GP-PLYP-D3(BJ), NiCl(NMe3)⁺ slid away from the electronic state that it started in.", "ωB97M-V": 10.84, "PBE0-D3(BJ)": 10.75, "r²SCAN-D4": 10.83, "B2GP-PLYP-D3(BJ)": 10.75}, {"member": "e⁻ + ZnCl2(NMe3) → ZnCl(NMe3)⁺ + Cl + 2 e⁻", "ωB97M-V": 10.44, "PBE0-D3(BJ)": 10.38, "r²SCAN-D4": 10.47, "B2GP-PLYP-D3(BJ)": 10.34}, {"member": "e⁻ + BCl2(NMe3) → BCl(NMe3)⁺ + Cl + 2 e⁻", "ωB97M-V": 10.36, "PBE0-D3(BJ)": 10.39, "r²SCAN-D4": 10.4, "B2GP-PLYP-D3(BJ)": 10.25, "CCSD(T)": 10.37}, {"member": "e⁻ + AlCl2(NMe3) → AlCl(NMe3)⁺ + Cl + 2 e⁻", "ωB97M-V": 10.58, "PBE0-D3(BJ)": 10.61, "r²SCAN-D4": 10.69, "B2GP-PLYP-D3(BJ)": 10.54, "CCSD(T)": 10.66}, {"member": "e⁻ + GaCl2(NMe3) → GaCl(NMe3)⁺ + Cl + 2 e⁻", "ωB97M-V": 10.34, "PBE0-D3(BJ)": 10.29, "r²SCAN-D4": 10.39, "B2GP-PLYP-D3(BJ)": 10.26, "CCSD(T)": 10.35}, {"member": "e⁻ + InCl2(NMe3) → InCl(NMe3)⁺ (as loosely held pieces) + Cl + 2 e⁻", "note": "InCl(NMe3)⁺ has 1 stretched or broken In–N bond (5.69 Å). Without the long bond, its pieces are InCl (Hirshfeld charge +0.12) and C3H9N (Hirshfeld charge +0.88). So this value isn't comparable with an intact ion's.", "ωB97M-V": 10.02, "PBE0-D3(BJ)": 9.87, "r²SCAN-D4": 9.97, "B2GP-PLYP-D3(BJ)": 9.91, "CCSD(T)": 10.05}, {"member": "e⁻ + SiCl2(NMe3) → SiCl(NMe3)⁺ + Cl + 2 e⁻", "ωB97M-V": 10.23, "PBE0-D3(BJ)": 10.3, "r²SCAN-D4": 10.36, "B2GP-PLYP-D3(BJ)": 10.17, "CCSD(T)": 10.23}, {"member": "e⁻ + GeCl2(NMe3) → GeCl(NMe3)⁺ + Cl + 2 e⁻", "ωB97M-V": 10.13, "PBE0-D3(BJ)": 10.15, "r²SCAN-D4": 10.23, "B2GP-PLYP-D3(BJ)": 10.07, "CCSD(T)": 10.12}, {"member": "e⁻ + SnCl2(NMe3) → SnCl(NMe3)⁺ + Cl + 2 e⁻", "ωB97M-V": 10.1, "PBE0-D3(BJ)": 10.06, "r²SCAN-D4": 10.16, "B2GP-PLYP-D3(BJ)": 10.0, "CCSD(T)": 10.07}], "agreement": {"margin": 0.05, "all methods": {"on_each_member's_sign": {"agree": 10, "disagree": 0}, "on_each_pair's_order": {"agree": 38, "disagree": 0, "too_close_to_tell": 7}}, "PBE0-D3(BJ) against ωB97M-V": {"on_each_member's_sign": {"agree": 10, "disagree": 0}, "on_each_pair's_order": {"agree": 40, "disagree": 0, "too_close_to_tell": 5}, "mean_difference": -0.036, "mean_absolute_difference_as_percent_of_the_mean_size": 0.6, "mean_absolute_difference_in_changes_between_members_as_percent_of_their_mean_size": 25.7}, "r²SCAN-D4 against ωB97M-V": {"on_each_member's_sign": {"agree": 10, "disagree": 0}, "on_each_pair's_order": {"agree": 40, "disagree": 0, "too_close_to_tell": 5}, "mean_difference": 0.05, "mean_absolute_difference_as_percent_of_the_mean_size": 0.6, "mean_absolute_difference_in_changes_between_members_as_percent_of_their_mean_size": 19.1}, "B2GP-PLYP-D3(BJ) against ωB97M-V": {"on_each_member's_sign": {"agree": 10, "disagree": 0}, "on_each_pair's_order": {"agree": 42, "disagree": 0, "too_close_to_tell": 3}, "mean_difference": -0.089, "mean_absolute_difference_as_percent_of_the_mean_size": 0.9, "mean_absolute_difference_in_changes_between_members_as_percent_of_their_mean_size": 10.4}, "CCSD(T) against ωB97M-V": {"on_each_member's_sign": {"agree": 7, "disagree": 0}, "on_each_pair's_order": {"agree": 18, "disagree": 0, "too_close_to_tell": 3}, "mean_difference": 0.0129, "mean_absolute_difference_as_percent_of_the_mean_size": 0.2, "mean_absolute_difference_in_changes_between_members_as_percent_of_their_mean_size": 17.4}}}, {"quantity": "the threshold at 0 K of dissociative attachment, with the electron on what remains, in eV", "methods_and_checks": ["A threshold is the least energy that an electron has to bring for the parts at rest, with no barrier or resonance calculated, and a negative one means that the step gives out energy. Single points in PySCF, in a triple-zeta basis with diffuse functions (quadruple zeta for CCSD(T)), on ωB97X-D3(BJ) structures, with a shared spin–orbit shift and, unless the value is vertical, zero-point energy. A member may never have been made. Each ion has the lowest form that any start reached. Other isomers weren't searched for, and may lie lower. Thresholds of attachment aren't checked against measurements."], "members": [{"member": "e⁻ + CoCl2(NMe3) → CoCl(NMe3)⁻ (as loosely held pieces) + Cl", "note": "CoCl(NMe3)⁻ has 1 stretched or broken Co–N bond (5.06 Å). Without the long bond, its pieces are CoCl (Hirshfeld charge -0.89) and C3H9N (Hirshfeld charge -0.12). So this value isn't comparable with an intact ion's. In B2GP-PLYP-D3(BJ) the first search's form of CoCl(NMe3)⁻ is lower than the one given, by up to 0.34 eV.", "ωB97M-V": 3.91, "PBE0-D3(BJ)": 3.9, "r²SCAN-D4": 3.89, "B2GP-PLYP-D3(BJ)": 4.08}, {"member": "e⁻ + ZnCl2(NMe3) → ZnCl(NMe3)⁻ (as loosely held pieces) + Cl", "note": "ZnCl(NMe3)⁻ has 1 stretched or broken Zn–N bond (4.78 Å). Without the long bond, its pieces are ZnCl (Hirshfeld charge -0.87) and C3H9N (Hirshfeld charge -0.13). So this value isn't comparable with an intact ion's.", "ωB97M-V": 3.1, "PBE0-D3(BJ)": 3.08, "r²SCAN-D4": 3.18, "B2GP-PLYP-D3(BJ)": 3.13}, {"member": "e⁻ + GaCl2(NMe3) → GaCl(NMe3)⁻ + Cl", "ωB97M-V": 2.75, "PBE0-D3(BJ)": 2.7, "r²SCAN-D4": 2.82, "B2GP-PLYP-D3(BJ)": 2.79, "CCSD(T)": 2.79}, {"member": "e⁻ + InCl2(NMe3) → InCl(NMe3)⁻ + Cl", "ωB97M-V": 2.32, "PBE0-D3(BJ)": 2.21, "r²SCAN-D4": 2.31, "B2GP-PLYP-D3(BJ)": 2.21, "CCSD(T)": 2.25}, {"member": "e⁻ + SiCl2(NMe3) → SiCl(NMe3)⁻ (as loosely held pieces) + Cl", "note": "SiCl(NMe3)⁻ has 1 stretched or broken Si–N bond (4.72 Å). Without the long bond, its pieces are SiCl (Hirshfeld charge -0.88) and C3H9N (Hirshfeld charge -0.12). So this value isn't comparable with an intact ion's.", "ωB97M-V": 4.39, "PBE0-D3(BJ)": 4.1, "r²SCAN-D4": 4.04, "B2GP-PLYP-D3(BJ)": 4.25, "CCSD(T)": 4.19}, {"member": "e⁻ + GeCl2(NMe3) → GeCl(NMe3)⁻ (as loosely held pieces) + Cl", "note": "GeCl(NMe3)⁻ has 1 stretched or broken Ge–N bond (4.97 Å). Without the long bond, its pieces are GeCl (Hirshfeld charge -0.89) and C3H9N (Hirshfeld charge -0.11). So this value isn't comparable with an intact ion's.", "ωB97M-V": 3.78, "PBE0-D3(BJ)": 3.68, "r²SCAN-D4": 3.68, "B2GP-PLYP-D3(BJ)": 3.83, "CCSD(T)": 3.73}, {"member": "e⁻ + SnCl2(NMe3) → SnCl(NMe3)⁻ (as loosely held pieces) + Cl", "note": "SnCl(NMe3)⁻ has 1 stretched or broken Sn–N bond (5.11 Å). Without the long bond, its pieces are SnCl (Hirshfeld charge -0.89) and C3H9N (Hirshfeld charge -0.11). So this value isn't comparable with an intact ion's.", "ωB97M-V": 3.57, "PBE0-D3(BJ)": 3.46, "r²SCAN-D4": 3.47, "B2GP-PLYP-D3(BJ)": 3.64, "CCSD(T)": 3.54}], "agreement": {"margin": 0.05, "all methods": {"on_each_member's_sign": {"agree": 7, "disagree": 0}, "on_each_pair's_order": {"agree": 21, "disagree": 0}}, "PBE0-D3(BJ) against ωB97M-V": {"on_each_member's_sign": {"agree": 7, "disagree": 0}, "on_each_pair's_order": {"agree": 21, "disagree": 0}, "mean_difference": -0.0986, "mean_absolute_difference_as_percent_of_the_mean_size": 2.9, "mean_absolute_difference_in_changes_between_members_as_percent_of_their_mean_size": 11.7}, "r²SCAN-D4 against ωB97M-V": {"on_each_member's_sign": {"agree": 7, "disagree": 0}, "on_each_pair's_order": {"agree": 21, "disagree": 0}, "mean_difference": -0.0614, "mean_absolute_difference_as_percent_of_the_mean_size": 3.1, "mean_absolute_difference_in_changes_between_members_as_percent_of_their_mean_size": 18.7}, "B2GP-PLYP-D3(BJ) against ωB97M-V": {"on_each_member's_sign": {"agree": 7, "disagree": 0}, "on_each_pair's_order": {"agree": 21, "disagree": 0}, "mean_difference": 0.0157, "mean_absolute_difference_as_percent_of_the_mean_size": 2.6, "mean_absolute_difference_in_changes_between_members_as_percent_of_their_mean_size": 14.2}, "CCSD(T) against ωB97M-V": {"on_each_member's_sign": {"agree": 5, "disagree": 0}, "on_each_pair's_order": {"agree": 10, "disagree": 0}, "mean_difference": -0.062, "mean_absolute_difference_as_percent_of_the_mean_size": 2.3, "mean_absolute_difference_in_changes_between_members_as_percent_of_their_mean_size": 10.1}}}]}